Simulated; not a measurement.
{"formula": "Pa3Sb4", "space_group": "I-43d", "property": "surface energy and work function", "of": {"face": "(1 1 0)", "terminations": ["half a plane of Pa, with Sb at 0.59 Å beneath it as cut", "half a plane of Pa, with Sb at 0.59 Å beneath it as cut"]}, "method": {"name": "r²SCAN+rVV10 on a slab", "program": "dft", "known_error": "In our r²SCAN tests on four faces of Fe and Ni, work functions were 0.25 to 1.0 eV too low, and Fe's mean surface energy matched measurement; other magnets' are untested."}, "notes": ["The slab was started in the crystal's magnetic order, and no other was tried at the face.", "Its f electrons can settle in other orbitals than the crystal's, which isn't checked directly. In our tests that moved a metal's surface energy by about 0.1 J/m², and made an oxide's far too high.", "The surface stress is rough: in our test on one face of a metal, it went from 0.8 to 1.9 N/m with the mesh and the thickness.", "The moments are sizes, for each element's outermost atoms, however deep those lie. Each is within a sphere whose radius is about 0.4 of its atom's shortest bond, so a change in that bond at the face changes the value by that alone.", "The cut leaves half of one plane on each side, and a face that ends in a whole plane can have very different values.", "The cut breaks 20.2 Pa–Sb (3.13 to 3.21 Å) bonds per nm², for the two new faces together.", "The slab's two sides end in the same planes, but their atoms may lie differently, so its energy and stress are their means, and any pair of numbers has one for each.", "The slab is bare and stoichiometric. A learned potential (PET-OMat) chose its cut and starting positions, from which r²SCAN+rVV10 relaxed it, with its middle held. A reconstruction may have been missed, and no other thickness was tried.", "The values leave out spin–orbit coupling.", "The remaining notes are on the crystal's structure and ground state.", "Few compounds of Pa have been made, so a missing competing phase is likelier than usual.", "A partly filled 5f shell has several states in r²SCAN, and a calculation can end in one that is up to 0.1 eV per atom above the lowest, with another gap and another ranking of the magnetic orders. In our tests, r²SCAN's volumes for metals with moments on uranium, plutonium or americium ran from 6% too small to 15% too large.", "The ground state's moments on protactinium are the spins alone, without the orbital moments that spin–orbit coupling brings. The real moments on protactinium, and their order, may be quite different, and in many such metals they vanish.", "DFT can miss strong correlation in the 5f bands of protactinium, so the real states at the Fermi level may be quite different.", "r²SCAN+rVV10 can give a metal moments that are too large, or that the real one lacks, and can choose the wrong order."], "caution": "The crystal's structure or ground state is in some doubt; see the notes after the results.", "structure": {"cell": {"a": 9.157}, "sites": [["Pa", "12a", 0.375, 0, 0.25], ["Sb", "16c", 0.0793, 0.0793, 0.0793]], "relaxed_in": "r²SCAN+rVV10", "starting_structure": "a calculated one from the Materials Project", "slab": {"atoms": 56, "thickness_A": 13.0, "surface_cell": {"a": 7.93, "b": 15.19, "gamma": 100.0}}}, "values": {"mean_surface_energy_J_per_m2": 1.27, "work_function_eV": [3.6, 3.58], "mean_tensile_surface_stress_averaged_over_directions_N_per_m": 0.5, "outer_atoms_move_out_from_slab_middle_A": [{"Pa": -0.46}, {"Pa": -0.46}], "moment_within_spheres_of_topmost_atoms_μB": [{"Pa": 1.3}, {"Pa": 1.32}], "their_moment_within_spheres_in_the_crystal_μB": [{"Pa": 0.85}, {"Pa": 0.85}]}, "ground_state": {"method": "r²SCAN+rVV10", "program": "dft", "energy_above_hull_meV_per_atom": 0, "magnetic_order": "ferromagnetic"}, "notes_on_the_results": {"notes": ["Another cut of this face gives 1.27 J/m², as the mean of its two sides.", "The remaining notes are on the crystal's structure and ground state.", "Spin–orbit coupling takes the ground state's density of states at the Fermi level from 1.41 to 1.78 per eV per atom. So large a change may come from a sharp peak, and is then unreliable."]}, "run_times": {"this_property": ["The learned potential PET-OMat, first guess at the structure, which DFT may not use (14 atoms): 8 s on 4 vCPUs (AMD EPYC).", "The learned potential PET-OMat, screening and relaxations of candidate slabs, 4 runs: from 34 s (at most 96 atoms, 1 face) to 1.7 min (at most 96 atoms, 7 faces) on 16 vCPUs, summing to 4.7 min.", "r²SCAN+rVV10 relaxation in a fixed cell, 5 runs (spin-polarised, cell with vacuum): from 4.3 min (28 atoms, 25 k-points, 7 steps) to 9.0 min (42 atoms, 15 k-points, 6 steps) on 16 vCPUs, summing to 31 min.", "r²SCAN+rVV10 relaxation in a fixed cell, 2 runs (spin-polarised, cell with vacuum): 10 min (84 atoms, 8 k-points, 8 steps) and 21 min (56 atoms, 15 k-points, 10 steps) on 32 vCPUs.", "r²SCAN+rVV10 relaxation in a fixed cell (42 atoms, 16 k-points, spin-polarised, cell with vacuum, 6 steps): 27 s on one H100 GPU.", "r²SCAN+rVV10 single point, 3 runs (spin-polarised): from 16 s (14 atoms, 540 k-points) to 23 s (42 atoms, 35 k-points, cell with vacuum) on one H100 GPU, summing to 55 s.", "r²SCAN+rVV10 single point, 8 runs (spin-polarised): from 3.6 min (28 atoms, 49 k-points, cell with vacuum) to 14 min (42 atoms, 36 k-points, cell with vacuum) on 16 vCPUs, summing to 64 min.", "r²SCAN+rVV10 single point, 2 runs (spin-polarised, cell with vacuum): 6.4 min (84 atoms, 18 k-points) and 12 min (56 atoms, 28 k-points) on 32 vCPUs (Intel Xeon).", "Together these used 53 vCPU-hours and 82 s of an H100.", "These runs were for 8 cuts of its faces together."]}}